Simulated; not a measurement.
{"formula": "Sr3AuIn3Ge2", "space_group": "P-62m", "property": "orbital make-up of the electronic states", "method": {"name": "r²SCAN, with Löwdin's projections of the states", "program": "our DFT code", "known_error": "In our tests on 61 crystals, our DFT code and VASP agreed within 0.05 eV on a centre and 1 point on a share nine times in ten, but another choice of orbitals often changes a share by 10 to 60% of itself, and typically moves a centre by 0.1 eV, or by 0.3 for an early metal's d and 0.7 for a metal's p."}, "notes": ["Our DFT code projects the states on free atoms' orbitals, made orthogonal by Löwdin's method, and our own script averages over energy, so counts and shares are approximate.", "A shell's centre is the mean energy of the middle 80% of its filled states, over all its element's atoms, and its marks are the means around their 10% and 90% points. Its count includes its share of the bonds, so a formally empty shell has one too.", "Energies are from the Fermi level, and states are counted down to −12 eV, or −17 for In 5s, In 5p, Ge 4s and Ge 4p. A shell may have gaps between its marks, so its centre is a mean and needn't be a level. Weight in a distant band can pull a mark far out, and the centre too.", "Densities of states are of both spins, and are converged to about 5%, except beside narrow peaks and in dips. Those at the Fermi level are averaged over about 0.1 eV, so beside a steep edge they take in its tail.", "The rest of the states lies in shells that aren't named, such as most elements' outer s, or in no orbital, as between the atoms. Most metals' empty p shells aren't projected on, so their neighbours' counts and shares take in part of that weight.", "The empty d shell of Sr is projected on for the shares, and not for the counts.", "The d shell of Sr is wide enough to take in part of the neighbours' states, so its weight at the Fermi level can be too high.", "These states are calculated without spin–orbit coupling, which would split Au 5d and In 5p."], "values": {"filled_shells": {"Au 5d": {"electrons_per_atom": 9.6, "centre_eV": -4.75, "lower_mark_eV": -5.5, "upper_mark_eV": -4.0}, "In 5s": {"electrons_per_atom": 1.3, "centre_eV": -5.44, "lower_mark_eV": -8.5, "upper_mark_eV": -1.6}, "In 5p": {"electrons_per_atom": 2.3, "centre_eV": -2.73, "lower_mark_eV": -7.4, "upper_mark_eV": -0.5}, "Ge 4s": {"electrons_per_atom": 1.5, "centre_eV": -8.07, "lower_mark_eV": -9.1, "upper_mark_eV": -4.1}, "Ge 4p": {"electrons_per_atom": 3.5, "centre_eV": -1.83, "lower_mark_eV": -4.6, "upper_mark_eV": -0.6}}, "states_at_the_fermi_level_per_eV_per_atom": 0.21, "mean_states_per_eV_per_atom_in_ranges_from_the_fermi_level": {"−1.5 to 0 eV": 0.53, "−0.3 to 0 eV": 0.27, "0 to 0.3 eV": 0.17, "0 to 1.5 eV": 0.33}, "shares_at_the_fermi_level_percent": {"In 5p": 28, "Sr 4d": 25, "Ge 4p": 24, "In 5s": 12, "Ge 4s": 3, "Au 5d": 3, "the rest": 5}, "states_at_the_fermi_level_per_eV_per_atom_of_its_element": {"Sr 4d": 0.16, "Au 5d": 0.063, "In 5s": 0.076, "In 5p": 0.18, "Ge 4s": 0.032, "Ge 4p": 0.22}}, "structure": {"cell": {"a": 7.626, "c": 4.665}, "sites": [["Sr", "3f", 0.4175, 0, 0], ["Au", "1a", 0, 0, 0], ["In", "3g", 0.7559, 0, 0.5], ["Ge", "2d", "1/3", "2/3", 0.5]], "relaxed_in": "r²SCAN", "starting_structure": "a calculated one from the Alexandria database"}, "ground_state": {"method": "r²SCAN", "program": "our DFT code", "energy_above_hull_meV_per_atom": 18, "magnetic_order": "none"}, "notes_on_the_results": {"notes": ["Within 1.5 eV of the Fermi level the density of states, per eV and atom and averaged over about 0.1 eV, is highest (0.87) at −1.00 eV. It stays above half of that from −2.12 to −0.43 eV, which reaches beyond those 1.5 eV. Within 1.5 eV of the Fermi level it is lowest (0.14) at +0.30 eV."]}, "run_times": {"this_property": ["Our DFT code, r²SCAN single point with density of states, 2 runs (9 atoms, 288 k-points, 1,400-point k-mesh for the density of states): 34 to 37 s each on 16 vCPUs (AMD EPYC).", "Of these, the runs added for the analysis of the shells (methods run: r²SCAN) used 9.9 vCPU-minutes.", "Of these, the runs added for the analysis of the Fermi level (methods run: r²SCAN) used 9.1 vCPU-minutes.", "A calculation may also rest on runs that weren't added for it."]}}